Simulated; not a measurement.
{"material": "Ce(111) on W-ended W₂B(001) (CuAl₂ structure)", "family": "metal films on borides", "design": {"metal": "Ce(111)", "substrate": "W2B(001):W"}, "method": "The DFT code. r²SCAN+rVV10 with PAW at 450 eV, with spin where the film is Fe, Co, Ni or Cr. A film of four planes (six for Ga, Sb and Bi) is strained to share a cell with the ceramic's slab, usually of up to 140 atoms. PET-MAD picks the best of 16 placings, and DFT relaxes the ceramic's upper half and the film's two nearest planes, with the rest of the film rigid. Each material's crystal and surface energy were calculated once beforehand, and aren't among a design's timed runs.", "check_against_measurements": {"summary": "The work of adhesion was compared with published wetting, mostly read at second hand (Samsonov 1973, Passerone 2006 and 2007, and others). Nearly all is of liquid drops, whose works were divided by 0.78, the median ratio of the liquids' measured tensions to the calculated surface energies. On 18 pairs, changes were 1.21 J/m² off, against 1.36 for predicting none. All 18 were calculated to wet fully, though 13 were measured at over 90°, perhaps on oxidised faces. Each value is then twice the metal's surface energy, whatever the substrate. With one disputed pair, Cu on TiB₂, the method is no better than predicting no change. The height is unchecked. Those pairs are all on TiB₂, ZrB₂ and HfB₂, so the other borides are unchecked, as are films of Sb, Bi and compounds.", "properties": {"work of adhesion": {"bar": "missed, with an error in a change of 1.21 J/m² where at most 0.45 was allowed, and 55% of signs right where 80% were needed", "least_change_taken_as_resolved": "1.3 J/m²"}}}, "no_result": "A structure did not settle.", "run_times": ["search of a film's placings with PET-MAD (112 atoms): 95 s on 16 vCPUs (AMD EPYC).", "r²SCAN+rVV10 relaxation of a slab, 8 runs (40 to 112 atoms): 1,851 to 6,631 s each on 16 vCPUs (AMD EPYC, Intel Xeon).", "r²SCAN+rVV10 relaxation of a slab (72 atoms): 233 s on 16 vCPUs (AMD EPYC)."]}